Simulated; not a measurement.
{"formula": "AlPO4·2H2O", "space_group": "P2_1/c", "property": "phonon spectrum", "method": {"name": "harmonic phonons by finite displacements in r²SCAN", "program": "The DFT code for the forces and phonopy 4.13 for the interpolation, with our own scripts for the force constants and sums", "known_error": "In our tests of r²SCAN on insulators without moments, the highest optical frequency at Γ, without any longitudinal shift, was typically 1.3% from the measured one (91 crystals) and the entropy at 298 K 1.2% (62), with nine in ten within about 6 and 4%, but one soft polar mode was 30% too low."}, "notes": ["The force constants are from frozen waves at 8 distinct wavevectors, on a superlattice that is at least 10 Å across.", "The LO–TO splitting is from Born charges and ε∞ found by perturbation theory with r²SCAN.", "The optical frequencies at Γ are without the shift of the longitudinal modes.", "The sums over the modes are given whether or not the crystal survives to each temperature, and leave out anharmonicity and thermal expansion.", "An instability between the calculated wavevectors could be missed, as could a weak one to a uniform strain.", "The Debye temperature is that of a Debye spectrum with the same mean frequency, and can lie far from the usual one, which rests on the sound waves.", "The dispersion's lines are in the reciprocal axes of the conventional cell, and run from Γ up to the wave that doubles the primitive cell. A point with * is interpolated, which is least sure for the lowest branches, and can make a real mode imaginary. At ζ = 0 the longitudinal modes have their shift for that direction. Only the lowest and the highest modes are listed, and … stands for the rest.", "Wavevectors q are in the reciprocal axes of the conventional cell.", "The remaining notes are on the crystal's structure and ground state.", "The gap in r²SCAN is typically 20 to 30% too narrow, by our tests."], "values": {"has_imaginary_modes": false, "highest_frequency_cm-1": 3560, "optical_frequencies_at_gamma_cm-1": [59, 70, 89, 98, 100, 105, 121, 142, 145, 153, 166, 176, 179, 200, 200, 209, 213, 218, 226, 229, 232, 254, 260, 265, 267, 272, 275, 278, 285, 304, 310, 311, 312, 320, 328, 331, 340, 340, 342, 372, 373, 383, 384, 387, 391, 397, 399, 403, 413, 417, 428, 434, 438, 458, 466, 473, 474, 481, 488, 490, 509, 522, 525, 534, 541, 546, 548, 550, 560, 577, 580, 582, 594, 594, 596, 596, 599, 603, 613, 632, 646, 649, 654, 677, 696, 702, 716, 720, 751, 758, 760, 767, 771, 772, 783, 798, 799, 862, 863, 872, 889, 1004, 1009, 1012, 1017, 1024, 1028, 1031, 1037, 1047, 1047, 1047, 1075, 1094, 1141, 1142, 1144, 1644, 1650, 1650, 1657, 1663, 1664, 1672, 1679, 3196, 3199, 3224, 3241, 3318, 3320, 3321, 3328, 3512, 3514, 3515, 3518, 3525, 3526, 3533, 3534], "highest_longitudinal_frequency_at_gamma_cm-1": 3560, "frequencies_at_zone_boundary_cm-1": {"q = (0, 1/2, 0)": [41, 41, 78, 78, 95, 95, 99, 99, 121, 121, 138, 138, 155, 155, 188, 188, 200, 200, 204, 204, 217, 217, 225, 225, 249, 249, 264, 264, 270, 270, 276, 276, 292, 292, 316, 316, 322, 322, 351, 351, 362, 362, 362, 362, 381, 381, 388, 388, 401, 401, 409, 409, 425, 425, 446, 446, 462, 462, 474, 474, 484, 484, 509, 509, 519, 519, 541, 541, 550, 550, 557, 557, 581, 581, 589, 589, 594, 594, 599, 599, 611, 611, 641, 641, 666, 666, 687, 687, 709, 709, 752, 752, 761, 761, 767, 767, 779, 779, 798, 798, 868, 868, 900, 900, 1009, 1009, 1012, 1012, 1028, 1028, 1031, 1031, 1048, 1048, 1085, 1085, 1122, 1122, 1156, 1156, 1647, 1647, 1655, 1655, 1663, 1663, 1675, 1675, 3213, 3213, 3239, 3239, 3320, 3320, 3326, 3326, 3514, 3514, 3518, 3518, 3526, 3526, 3534, 3534], "q = (0, 0, 1/2)": [64, 64, 79, 79, 82, 82, 117, 117, 130, 130, 149, 149, 165, 165, 175, 175, 187, 187, 203, 203, 212, 212, 240, 240, 250, 250, 258, 258, 262, 262, 284, 284, 294, 294, 313, 313, 333, 333, 338, 338, 351, 351, 363, 363, 384, 384, 399, 399, 403, 403, 408, 408, 420, 420, 434, 434, 462, 462, 481, 481, 500, 500, 518, 518, 528, 528, 536, 536, 550, 550, 552, 552, 583, 583, 584, 584, 594, 594, 601, 601, 611, 611, 622, 622, 667, 667, 692, 692, 720, 720, 736, 736, 758, 758, 766, 766, 782, 782, 800, 800, 862, 862, 881, 881, 1010, 1010, 1013, 1013, 1024, 1024, 1035, 1035, 1048, 1048, 1074, 1074, 1134, 1134, 1156, 1156, 1648, 1648, 1657, 1657, 1668, 1668, 1680, 1680, 3198, 3198, 3232, 3232, 3319, 3319, 3324, 3324, 3515, 3515, 3517, 3517, 3530, 3530, 3537, 3537], "q = (1/2, 0, 0)": [64, 79, 97, 106, 116, 124, 134, 142, 144, 160, 165, 173, 179, 187, 193, 194, 197, 207, 208, 210, 219, 240, 243, 254, 262, 269, 274, 280, 286, 289, 297, 304, 311, 311, 312, 316, 323, 323, 325, 328, 347, 351, 353, 354, 361, 368, 377, 379, 389, 395, 400, 411, 426, 429, 430, 447, 463, 468, 484, 485, 505, 506, 508, 510, 515, 526, 527, 532, 542, 551, 560, 565, 567, 572, 574, 584, 599, 599, 602, 610, 622, 625, 641, 649, 655, 669, 675, 680, 696, 704, 712, 733, 772, 772, 774, 778, 787, 792, 793, 803, 855, 863, 880, 881, 1004, 1008, 1012, 1015, 1018, 1030, 1039, 1042, 1042, 1052, 1057, 1061, 1120, 1136, 1137, 1152, 1641, 1644, 1647, 1653, 1677, 1679, 1691, 1691, 3196, 3200, 3224, 3234, 3337, 3341, 3349, 3356, 3508, 3514, 3516, 3518, 3535, 3542, 3546, 3553], "q = (0, 1/2, 1/2)": [70, 70, 88, 88, 113, 113, 113, 113, 131, 131, 154, 154, 170, 170, 173, 173, 193, 193, 200, 200, 218, 218, 234, 234, 240, 240, 243, 243, 260, 260, 272, 272, 283, 283, 306, 306, 345, 345, 350, 350, 357, 357, 369, 369, 383, 383, 385, 385, 404, 404, 407, 407, 426, 426, 434, 434, 461, 461, 487, 487, 508, 508, 514, 514, 525, 525, 536, 536, 546, 546, 559, 559, 586, 586, 587, 587, 594, 594, 599, 599, 613, 613, 621, 621, 675, 675, 678, 678, 728, 728, 729, 729, 761, 761, 765, 765, 787, 787, 797, 797, 874, 874, 879, 879, 1012, 1012, 1013, 1013, 1024, 1024, 1026, 1026, 1055, 1055, 1073, 1073, 1125, 1125, 1162, 1162, 1651, 1651, 1654, 1654, 1669, 1669, 1674, 1674, 3218, 3218, 3221, 3221, 3321, 3321, 3323, 3323, 3515, 3515, 3516, 3516, 3531, 3531, 3534, 3534], "q = (1/2, 1/2, 0)": [71, 71, 101, 101, 127, 127, 130, 130, 150, 150, 177, 177, 185, 185, 189, 189, 209, 209, 218, 218, 224, 224, 245, 245, 266, 266, 283, 283, 289, 289, 300, 300, 303, 303, 318, 318, 324, 324, 333, 333, 345, 345, 347, 347, 363, 363, 367, 367, 397, 397, 418, 418, 420, 420, 431, 431, 470, 470, 477, 477, 508, 508, 512, 512, 521, 521, 534, 534, 541, 541, 559, 559, 571, 571, 588, 588, 598, 598, 602, 602, 623, 623, 649, 649, 658, 658, 676, 676, 703, 703, 724, 724, 772, 772, 779, 779, 784, 784, 802, 802, 865, 865, 872, 872, 1008, 1008, 1012, 1012, 1030, 1030, 1037, 1037, 1042, 1042, 1058, 1058, 1131, 1131, 1144, 1144, 1644, 1644, 1648, 1648, 1685, 1685, 1686, 1686, 3210, 3210, 3217, 3217, 3339, 3339, 3353, 3353, 3510, 3510, 3518, 3518, 3538, 3538, 3549, 3549], "q = (1/2, 0, 1/2)": [80, 80, 90, 90, 135, 135, 153, 153, 167, 167, 170, 170, 180, 180, 185, 185, 198, 198, 213, 213, 227, 227, 236, 236, 241, 241, 280, 280, 284, 284, 302, 302, 306, 306, 318, 318, 332, 332, 336, 336, 348, 348, 362, 362, 363, 363, 380, 380, 390, 390, 414, 414, 420, 420, 439, 439, 473, 473, 484, 484, 485, 485, 503, 503, 509, 509, 524, 524, 548, 548, 561, 561, 571, 571, 580, 580, 602, 602, 615, 615, 629, 629, 645, 645, 666, 666, 673, 673, 696, 696, 723, 723, 771, 771, 784, 784, 788, 788, 796, 796, 859, 859, 879, 879, 1005, 1005, 1014, 1014, 1022, 1022, 1047, 1047, 1052, 1052, 1058, 1058, 1121, 1121, 1142, 1142, 1643, 1643, 1650, 1650, 1677, 1677, 1692, 1692, 3197, 3197, 3229, 3229, 3337, 3337, 3358, 3358, 3510, 3510, 3518, 3518, 3540, 3540, 3548, 3548], "q = (1/2, 1/2, 1/2)": [82, 82, 85, 85, 130, 130, 154, 154, 158, 158, 173, 173, 174, 174, 193, 193, 210, 210, 220, 220, 233, 233, 236, 236, 250, 250, 265, 265, 282, 282, 300, 300, 303, 303, 317, 317, 332, 332, 344, 344, 346, 346, 360, 360, 366, 366, 369, 369, 395, 395, 414, 414, 423, 423, 430, 430, 474, 474, 478, 478, 484, 484, 509, 509, 512, 512, 535, 535, 540, 540, 547, 547, 587, 587, 590, 590, 596, 596, 603, 603, 637, 637, 648, 648, 654, 654, 681, 681, 706, 706, 715, 715, 774, 774, 783, 783, 787, 787, 800, 800, 867, 867, 868, 868, 1009, 1009, 1011, 1011, 1032, 1032, 1035, 1035, 1050, 1050, 1060, 1060, 1122, 1122, 1143, 1143, 1646, 1646, 1646, 1646, 1682, 1682, 1689, 1689, 3210, 3210, 3217, 3217, 3338, 3338, 3357, 3357, 3510, 3510, 3518, 3518, 3542, 3542, 3545, 3545]}, "dispersion_cm-1": {"(ζ, 0, 0)": {"ζ = 0": [0, 0, 0, 59, 74, 89, 98, 100, 105, 121, 142, 145, 153, 166, 176, 179, 200, "…", 3519, 3526, 3533, 3534, 3541], "ζ = 1/4*": [55, 74, 77, 104, 110, 111, 116, 131, 145, 149, 163, 165, 174, 176, 185, "…", 3518, 3530, 3539, 3542, 3545], "ζ = 1/2": [64, 79, 97, 106, 116, 124, 134, 142, 144, 160, 165, 173, 179, 187, 193, "…", 3518, 3535, 3542, 3546, 3553]}, "(0, ζ, 0)": {"ζ = 0": [0, 0, 0, 59, 70, 89, 98, 100, 105, 121, 142, 145, 153, 166, 176, 179, 200, "…", 3519, 3525, 3526, 3533, 3535], "ζ = 1/4*": [30, 36, 43, 76, 79, 97, 98, 99, 111, 125, 138, 142, 153, 159, 171, "…", 3519, 3525, 3526, 3533, 3535], "ζ = 1/2": [41, 41, 78, 78, 95, 95, 99, 99, 121, 121, 138, 138, 155, 155, 188, 188, 201, 201, 204, 204, 217, 217, 225, 225, 249, 249, 264, 264, 270, 270, "…", 3326, 3326, 3513, 3513, 3518, 3518, 3526, 3526, 3534, 3534]}, "(0, 0, ζ)": {"ζ = 0": [0, 0, 0, 59, 72, 89, 98, 100, 105, 121, 142, 145, 153, 166, 176, 179, 200, "…", 3518, 3526, 3533, 3534, 3540], "ζ = 1/4*": [37, 39, 68, 80, 87, 92, 96, 96, 115, 119, 147, 147, 155, 169, 173, "…", 3518, 3527, 3532, 3535, 3539], "ζ = 1/2": [63, 63, 79, 79, 83, 83, 117, 117, 130, 130, 149, 149, 165, 165, 175, 175, 187, 187, 203, 203, 212, 212, 240, 240, 250, 250, 258, 258, 262, 262, "…", 3324, 3324, 3515, 3515, 3517, 3517, 3530, 3530, 3537, 3537]}}, "density_of_states": {"bin_width_cm-1": 200, "percent_of_modes": [12, 22, 20, 15, 3, 11, 0, 0, 6, 0, 0, 0, 0, 0, 0, 0, 5, 6]}, "mean_frequency_cm-1": 905, "mean_frequency_by_element_cm-1": {"Al": 414, "H": 1675, "P": 658, "O": 515}, "debye_temperature_of_the_mean_frequency_K": 1736, "widest_gap_cm-1": 1503, "branch_groups": [{"branches": 100, "range_cm-1": [0, 805], "kinetic_energy_percent": {"O": 59, "H": 22, "Al": 12}}, {"branches": 4, "range_cm-1": [855, 909], "kinetic_energy_percent": {"H": 81, "O": 17}}, {"branches": 12, "range_cm-1": [1004, 1094], "kinetic_energy_percent": {"O": 69, "P": 27}}, {"branches": 4, "range_cm-1": [1102, 1162], "kinetic_energy_percent": {"O": 63, "P": 36}}, {"branches": 8, "range_cm-1": [1640, 1693], "kinetic_energy_percent": {"H": 92}}, {"branches": 4, "range_cm-1": [3196, 3263], "kinetic_energy_percent": {"H": 93}}, {"branches": 4, "range_cm-1": [3318, 3363], "kinetic_energy_percent": {"H": 94}}, {"branches": 8, "range_cm-1": [3508, 3560], "kinetic_energy_percent": {"H": 94}}], "zero_point_energy_meV_per_atom": 168.3, "vibrational_free_energy_meV_per_atom": {"50 K": 168, "100 K": 168, "200 K": 163, "298 K": 154, "600 K": 102, "1000 K": -11}, "vibrational_entropy_J_per_K_mol_atoms": {"50 K": 0.5, "100 K": 2.1, "200 K": 6.5, "298 K": 10.9, "600 K": 22.0, "1000 K": 32.0}, "isochoric_heat_capacity_J_per_K_mol_atoms": {"50 K": 1.2, "100 K": 3.9, "200 K": 9.2, "298 K": 12.8, "600 K": 18.3, "1000 K": 21.0}, "isochoric_specific_heat_at_298_K_J_per_g_K": 0.976, "mean_on_site_force_constant_N_per_m": {"Al": 324, "H": 256, "P": 1044, "O": 451}, "rms_displacement_along_one_axis_at_298_K_Å": {"Al": 0.071, "H": 0.166, "P": 0.064, "O": 0.101}, "rms_displacement_along_one_axis_at_0_K_Å": {"Al": 0.045, "H": 0.138, "P": 0.038, "O": 0.06}, "rms_displacement_by_axis_at_298_K_Å": {"Al": {"a": 0.067, "b": 0.07, "c": 0.076}, "H": {"a": 0.143, "b": 0.177, "c": 0.168}, "P": {"a": 0.061, "b": 0.063, "c": 0.067}, "O": {"a": 0.091, "b": 0.092, "c": 0.114}}}, "measured": ["Measured on AlPO4(H2O)2 (variscite, Pbca): heat capacity 165.98 J/(mol K), or 13.832 J/(K·mol of atoms) (298 K).", "Measured on AlPO4(H2O)2 (variscite, Pbca): heat capacity 165.98 J/(mol K) (298 K).", "Measured on AlPO4(H2O)2 (variscite, Pbca): standard entropy 134.5 J/(mol K) (298 K).", "Measured on AlPO4(H2O)2 (variscite, Pbca): standard entropy 134.5 J/(mol K), or 11.208 J/(K·mol of atoms) (298 K).", "Measured on AlPO4(H2O)2 (orthorhombic, Pbca): standard entropy 134 J/(mol K) (298.15 K)."], "structure": {"cell": {"a": 5.167, "b": 9.56, "c": 9.816, "beta": 121}, "sites": [["Al", "4e", 0.102, 0.1769, 0.1971], ["H", "4e", 0.1158, 0.04, 0.7721], ["H", "4e", 0.2944, 0.1657, 0.5004], ["H", "4e", 0.394, 0.5638, 0.322], ["H", "4e", 0.4364, 0.6698, 0.0292], ["P", "4e", 0.2733, 0.6446, 0.682], ["O", "4e", 0.09, 0.6754, 0.7625], ["O", "4e", 0.1296, 0.7163, 0.5193], ["O", "4e", 0.189, 0.557, 0.3044], ["O", "4e", 0.2837, 0.0155, 0.1674], ["O", "4e", 0.3522, 0.1422, 0.4228], ["O", "4e", 0.4053, 0.2027, 0.7124]], "relaxed_in": "r²SCAN", "starting_structure": "a measured one from the Crystallography Open Database"}, "ground_state": {"method": "r²SCAN", "program": "dft", "energy_above_hull_meV_per_atom": 0, "magnetic_order": "none"}, "notes_on_the_results": {"notes": ["The zone's boundary is listed only where a wave doubles the cell. The softest mode there has 76% of its kinetic energy on O and 12% on Al. O moves furthest."]}, "run_times": {"this_property": ["r²SCAN single point, 327 runs: from 9 s (48 atoms, 32 k-points) to 52 s (96 atoms, 16 k-points) on 16 vCPUs, summing to 1.7 h.", "r²SCAN DFPT permittivity and Born charges with their ground state (48 atoms, 24 k-points, further k-points of its own for the field's response): 25 s on 16 vCPUs (AMD EPYC).", "phonopy, phonon spectrum and thermal properties from given force constants (48 atoms): 16 s on 4 vCPUs (AMD EPYC).", "phonopy, phonon density of states from given force constants (48 atoms): 6 s on 4 vCPUs (AMD EPYC).", "phonopy, phonon dispersion from given force constants (48 atoms): 2 s on 4 vCPUs (AMD EPYC).", "Together these used 27 vCPU-hours."]}}